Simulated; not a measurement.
{"formula": "CaCu2F9", "space_group": "P321", "property": "band gap", "method": {"name": "HSE06, without phonons or spin–orbit coupling", "program": "dft", "known_error": "In our tests on 44 magnetic insulators of 3d metals, HSE06 missed the measured gap, mostly an edge of absorption, by 0.7 eV on average, and was usually too wide."}, "notes": ["Whether the gap is direct is judged in the zone of the magnetic cell, which is twice as large as the crystal's primitive cell and folds its bands.", "HSE06 can hold up moments and open a false gap in a compound of more than divalent copper that is really a metal.", "The remaining notes are on the crystal's structure and ground state.", "r²SCAN can choose the wrong magnetic order, or give one to a crystal that really has none."], "caution": "The crystal's structure or ground state is in some doubt; see the notes after the results.", "structure": {"cell": {"a": 4.911, "c": 7.19}, "sites": [["Ca", "1a", 0, 0, 0], ["Cu", "2d", "1/3", "2/3", 0.3521], ["F", "3f", 0.6365, 0, 0.5], ["F", "6g", 0.0352, 0.365, 0.2032]], "relaxed_in": "r²SCAN", "starting_structure": "a calculated one, made by putting other elements into a structure from the Materials Project or the Crystallography Open Database and relaxing it with the learned potential PET-OMat"}, "values": {"band_gap_eV": 0.82, "gap_type": "direct", "least_direct_gap_eV": 0.82}, "ground_state": {"method": "r²SCAN", "program": "dft", "energy_above_hull_meV_per_atom": 77, "band_gap_eV": 0.26, "magnetic_order": "antiferromagnetic"}, "notes_on_the_results": {"notes": ["The remaining notes are on the crystal's structure and ground state.", "In its magnetic order, a distortion strains the crystal by up to 2.0% and shifts atoms by up to 0.06 Å, which is averaged out in the structure that is given."]}, "run_times": {"this_property": ["HSE06 single point with band energies, 2 runs (24 atoms, 45 k-points, spin-polarised): 2.0 min (bands at 9 k-points) and 3.3 min (bands at 7 k-points) on 16 vCPUs (AMD EPYC).", "PBEsol+U single point, 5 runs (24 atoms, 12 k-points, spin-polarised): 13 to 33 s each on 4 vCPUs (AMD EPYC), summing to 1.9 min.", "PBEsol+U search for the lowest filling of the orbitals (24 atoms, 12 k-points, spin-polarised, light settings): 81 s on 4 vCPUs (AMD EPYC).", "PBEsol+U single point (24 atoms, 12 k-points, spin-polarised): 19 s on 4 vCPUs (AMD EPYC).", "HSE06 single point with band energies (24 atoms, 45 k-points, bands at 9 k-points, spin-polarised): 12 min on 16 vCPUs (AMD EPYC).", "Together these used 4.7 vCPU-hours."]}}